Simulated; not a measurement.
{"molecule": "CrO2I2", "what": "How diiododioxochromium ionises, takes up an electron and breaks into ions, in the gas", "formula": "CrI2O2", "about": "Each species is calculated as one molecule in vacuum, in its lowest form found. Molecules are chosen to fill series, and some have never been made.", "series": ["The ions of MO2I2, in the gas", "The ions of CrO2X2, in the gas", "Ions by the loss of O from MO2I2, in the gas", "Ions by the loss of O from CrO2X2, in the gas", "Ions by the loss of I from MO2I2, in the gas", "Ions by the loss of X from CrO2X2, in the gas"], "method": {"program": "PySCF 2.15.1, with density fitting. Our own code converges most of its orbitals, by direct minimisation, moves the atoms, and does some of its sums in a faster order.", "structures": "Relaxed in ωB97X-D3(BJ) and def2-TZVP (def2-SVP on C and H past 12 atoms), with core potentials beyond Kr, and with diffuse s and p functions for an anion. Differences of its forces gave the harmonic vibrations. Hirshfeld's charges and spins rest on spherical, spin-restricted Hartree–Fock atoms in their ground configurations, with fractional fillings.", "search": "A neutral's shapes, conformers and spins were searched with the learned potential OrbMol-v2, and then with DFT. Each ion was relaxed in its likely spins, first in def2-SVP, from the neutral's structure, from forms that the potential proposed and, with up to 8 atoms, from stretched and bent ones. It's the lowest form that any start reached, even if its bonds changed. Other isomers weren't searched for, and may lie lower. For CrOI2⁺, a low form with other bonds that the search had passed over was then tried in ωB97M-V. Whatever its spin, such a further form is given only if, with the shared terms, it's over 0.05 eV below the first in ωB97M-V, and below it in another functional too.", "energies": "Differences of single points on those structures, with all electrons and scalar relativity (X2C), in x2c-TZVPPall with diffuse s, p and d functions (on H, x2c-TZVPall with a diffuse s). Each electronic state is the lowest found in ωB97X-D3(BJ), and the other methods start from it. Open shells are unrestricted, and so is a singlet where that was found to lower it. The main method is ωB97M-V, whose VV10 term is added after convergence, and B2GP-PLYP is a double hybrid. Each species has the spin that is lowest in ωB97M-V, unless all three other functionals put another lower. PBE0, and r²SCAN more so, tend to spread a hole or an extra electron too widely, which makes such ions too stable. An anion counts only if it holds its electron, in ωB97M-V and at its own structure, since the energy of one that doesn't depends on the basis.", "CCSD(T)": "On BHandHLYP's determinant of the same state, in x2c-QZVPPall with diffuse s to f functions (on H, x2c-TZVPPall with diffuse s and p). The empty orbitals are cut to the natural ones with fillings over about 10⁻⁴, and MP2 adds the rest. The valence is correlated, with the outer core of groups 1 to 12 and the filled d shell of groups 13 and 14. It isn't extrapolated to a complete basis.", "shared_terms": "Every method's value includes the same spin–orbit shift, from two-component X2C with Boettger's screening, in a split-valence basis, with 30% exact and 70% non-collinear Slater exchange, whose spin part is scaled where a transition metal's spin would otherwise change. In tests that scaling itself lowered a state by up to 0.14 eV (2% of an ionisation energy), and which states had it isn't recorded. The shift can also miss much of a degenerate level's lowering, which matters most in small radicals of heavy metals. Adiabatic values and thresholds are for 0 K, with the same unscaled zero-point energies. Vertical ones have none. An affinity is positive where the anion lies below the neutral.", "neutrals_whose_search_was_refined_in_PBE0-D3(BJ)_in_dft": ["CrO2I2", "CrO2I"]}, "checks_against_measurements": ["On 24 measured vertical ionisation energies of transition metals' compounds (d⁰ and d¹⁰ halides and oxides, metallocenes and two carbonyls), ωB97M-V is off by a mean of 0.22 eV (2.3%), which passes the limit of 5% that was set beforehand, as do its trends. It had no case like this one, so this counts as unchecked.", "On 23 measured adiabatic ionisation energies of transition metals' compounds (small oxides, carbonyls, Cp compounds and three monofluorides), ωB97M-V is off by a mean of 0.22 eV (2.9%), which passes the limit of 5% that was set beforehand, as do its trends. It had no case like this one, so this counts as unchecked.", "On 36 measured adiabatic electron affinities of transition metals' compounds (mostly oxides and carbonyls, with only two halides), ωB97M-V is off by a mean of 0.20 eV (9.8%), which passes the limit of 12% that was set beforehand, as do its trends. It had no case like this one, so this counts as unchecked.", "On 14 measured vertical detachment energies (two thirds of them of metal halides' closed-shell anions), ωB97M-V is off by a mean of 0.13 eV (2.7%), but that is too few to judge. It gave no value for 1 more. Its mean signed error is -2.0%, and its largest is 0.22 eV. Its differences between related molecules are 17% off, and 5 of the 5 that are clearly not zero have the right sign. The other methods' mean errors are PBE0-D3(BJ) 11.1% on 14, r²SCAN-D4 15.0% on 14, B2GP-PLYP-D3(BJ) 5.4% on 14, CCSD(T) 1.2% on 14.", "On 16 measured thresholds of dissociative ionisation (of halomethanes, three hydrides and three carbonyls), ωB97M-V is off by a mean of 0.25 eV (2.1%), which passes the limit of 3% that was set beforehand, as do its trends. It had no case like this one, so this counts as unchecked.", "Vertical affinities and the other thresholds have no check of their own."], "check_of_the_search": "120 of these molecules, of up to 25 atoms, were drawn at random and calculated again from other starts, with twice the search. Of 63 main-group ones, 59 kept their ionisation energies and adiabatic affinity within 0.05 eV (about 0.5% of an ionisation energy), and in 1 a value changed by over 0.2 eV or only one search found the ion. Of 57 with a transition metal, 54 kept their ionisation energies and adiabatic affinity within 0.05 eV (about 0.5% of an ionisation energy), and in none a value changed by over 0.2 eV or only one search found the ion.", "check_in_a_second_code": "Psi4 1.11 repeated ωB97M-V's single points for 56 small molecules drawn at random, from its own first guess and with no search for the electronic state. Of 99 adiabatic ionisation energies and affinities, 88 agree within 0.02 eV (about 0.2% of an ionisation energy, or 1% of an affinity), and 9 differ by over 0.1 eV. In 8 of those Psi4's total energies are the higher, as they would be if it stopped in a higher state. The median difference is 0.3 meV. ", "doubts": ["ωB97X-D3(BJ)'s bonds from iodine to heavy atoms are often 1 to 2% shorter than PBE0-D3(BJ)'s, and probably too short and stiff. We estimate that this lowers every method's vertical affinity and detachment energy by about 0.05 eV for each iodine, and by up to 0.3 eV (10 to 17%) in SnI4.", "Some of these results are doubtful; see the notes after them."], "ionisation": {"vertical_ionisation_energy": {"eV": {"ωB97M-V": 9.62, "PBE0-D3(BJ)": 9.59, "r²SCAN-D4": 9.57, "B2GP-PLYP-D3(BJ)": 11.09, "CCSD(T)": 9.96}, "agreement": "They agree on its sign, and span 1.52 eV (16% of ωB97M-V's).", "of_which_eV": {"spin–orbit": -0.28}}, "adiabatic_ionisation_energy": {"the_ion_is": "rearranged", "eV": {"ωB97M-V": 9.39, "PBE0-D3(BJ)": 9.58, "r²SCAN-D4": 10.1, "B2GP-PLYP-D3(BJ)": 11.0, "CCSD(T)": 10.05}, "agreement": "They agree on its sign, and span 1.61 eV (17% of ωB97M-V's).", "of_which_eV": {"zero-point": -0.03, "spin–orbit": -0.02}}, "the_ion's_relaxation_from_the_neutral's_structure_in_ωB97M-V_eV": -0.46, "the_orbital_that_is_emptied_in_ωB97M-V": {"percent_on": {"I 5p": 97}, "rms_radius_Å": 2.5, "without_that_electron_it_is_a": "doublet"}, "notes": ["CrO2I2⁺ has 1 new I–I contact at a bonding distance (2.64 Å).", "A spectrum is unlikely to show the adiabatic value, since that form is so unlike the neutral, and a barrier may lie between them.", "In the search's def2-SVP, the lowest form with the neutral's bonds is a doublet 0.5 eV higher, which may not be a minimum."]}, "attachment": {"vertical_electron_affinity": {"eV": {"ωB97M-V": 3.88, "PBE0-D3(BJ)": 3.57, "r²SCAN-D4": 3.08, "B2GP-PLYP-D3(BJ)": 1.33, "CCSD(T)": 3.19}, "agreement": "They agree on its sign, and span 2.55 eV (66% of ωB97M-V's).", "of_which_eV": {"spin–orbit": -0.05}}, "adiabatic_electron_affinity": {"eV": {"ωB97M-V": 4.3, "PBE0-D3(BJ)": 4.01, "r²SCAN-D4": 3.58, "B2GP-PLYP-D3(BJ)": 1.06, "CCSD(T)": 3.65}, "agreement": "They agree on its sign, and span 3.24 eV (75% of ωB97M-V's).", "of_which_eV": {"zero-point": 0.03, "spin–orbit": -0.04}}, "anion's_vertical_detachment_energy": {"eV": {"ωB97M-V": 4.55, "PBE0-D3(BJ)": 4.22, "r²SCAN-D4": 3.67, "B2GP-PLYP-D3(BJ)": 1.11, "CCSD(T)": 3.69}, "agreement": "They agree on its sign, and span 3.44 eV (76% of ωB97M-V's).", "of_which_eV": {"spin–orbit": -0.07}}, "the_ion's_relaxation_from_the_neutral's_structure_in_ωB97M-V_eV": -0.39, "the_extra_electron's_orbital_in_the_relaxed_anion_in_ωB97M-V": {"percent_on": {"Cr 3d": 60, "I 5p": 20, "O 2p": 16, "beyond the free atoms' filled and partly filled shells": 4}, "rms_radius_Å": 1.6, "without_that_electron_it_is_a": "singlet"}}, "breaking": {"a_threshold_is": "The least energy that an electron has to bring, for two parts at rest in their lowest forms. An ion can appear later than that, since no barrier or rate of breaking is calculated, and attachment happens only at the molecule's resonances, which aren't calculated either. A negative threshold means that the step gives out energy. To break a bond into neutrals or an ion pair, an electron usually has to excite the molecule first, which can take several eV more than the energy given. Only the breaks that are listed were calculated, and another, such as one within a ligand or the loss of H2 or HX, may need less.", "breaks": [{"parts": [{"species": "CrOI2", "name": "diiodooxochromium", "spins": {"CrOI2": "triplet", "CrOI2⁺": "doublet", "CrOI2⁻": "quartet"}, "in_ωB97M-V_eV": {"adiabatic ionisation energy": 9.45, "adiabatic electron affinity": 3.38}}, {"species": "O", "name": "oxygen atom", "spins": {"O": "triplet", "O⁺": "quartet", "O⁻": "doublet"}, "in_ωB97M-V_eV": {"adiabatic ionisation energy": 13.79, "adiabatic electron affinity": 1.47}}], "thresholds": [{"bond dissociation energy at 0 K": "CrO2I2 → CrOI2 + O", "eV": {"ωB97M-V": 3.54, "PBE0-D3(BJ)": 3.73, "r²SCAN-D4": 4.82, "B2GP-PLYP-D3(BJ)": 6.18, "CCSD(T)": 4.69}, "agreement": "They agree on its sign, and span 2.64 eV (75% of ωB97M-V's).", "of_which_eV": {"zero-point": -0.12, "spin–orbit": 0.03}}, {"dissociative ionisation": "e⁻ + CrO2I2 → CrOI2⁺ + O + 2 e⁻", "eV": {"ωB97M-V": 12.99, "PBE0-D3(BJ)": 12.94, "r²SCAN-D4": 13.73, "B2GP-PLYP-D3(BJ)": 15.65, "CCSD(T)": 13.97}, "agreement": "They agree on its sign, and span 2.71 eV (21% of ωB97M-V's).", "of_which_eV": {"zero-point": -0.13, "spin–orbit": -0.21}, "dissociation_energy_of_CrO2I2⁺_into_these_in_ωB97M-V_eV": 3.59}, {"dissociative ionisation": "e⁻ + CrO2I2 → CrOI2 + O⁺ + 2 e⁻", "eV": {"ωB97M-V": 17.33, "PBE0-D3(BJ)": 17.56, "r²SCAN-D4": 18.51, "B2GP-PLYP-D3(BJ)": 19.83, "CCSD(T)": 18.19}, "agreement": "They agree on its sign, and span 2.50 eV (14% of ωB97M-V's).", "of_which_eV": {"zero-point": -0.12, "spin–orbit": 0.03}, "dissociation_energy_of_CrO2I2⁺_into_these_in_ωB97M-V_eV": 7.93}, {"dissociative attachment": "e⁻ + CrO2I2 → CrOI2⁻ + O", "eV": {"ωB97M-V": 0.16, "PBE0-D3(BJ)": 0.57, "r²SCAN-D4": 1.97, "B2GP-PLYP-D3(BJ)": 3.34, "CCSD(T)": 1.66}, "agreement": "They agree on its sign, and span 3.18 eV (1988% of ωB97M-V's).", "of_which_eV": {"zero-point": -0.14, "spin–orbit": 0.05}, "dissociation_energy_of_CrO2I2⁻_into_these_in_ωB97M-V_eV": 4.46}, {"dissociative attachment": "e⁻ + CrO2I2 → CrOI2 + O⁻", "eV": {"ωB97M-V": 2.07, "PBE0-D3(BJ)": 2.36, "r²SCAN-D4": 3.33, "B2GP-PLYP-D3(BJ)": 4.8, "CCSD(T)": 3.3}, "agreement": "They agree on its sign, and span 2.73 eV (132% of ωB97M-V's).", "of_which_eV": {"zero-point": -0.12, "spin–orbit": 0.03}, "dissociation_energy_of_CrO2I2⁻_into_these_in_ωB97M-V_eV": 6.37}, {"ion pair": "e⁻ + CrO2I2 → CrOI2⁺ + O⁻ + e⁻", "eV": {"ωB97M-V": 11.52, "PBE0-D3(BJ)": 11.57, "r²SCAN-D4": 12.24, "B2GP-PLYP-D3(BJ)": 14.27, "CCSD(T)": 12.57}, "agreement": "They agree on its sign, and span 2.75 eV (24% of ωB97M-V's).", "of_which_eV": {"zero-point": -0.13, "spin–orbit": -0.21}}]}, {"parts": [{"species": "CrO2I", "name": "iododioxochromium", "spins": {"CrO2I": "doublet", "CrO2I⁺": "singlet", "CrO2I⁻": "triplet"}, "in_ωB97M-V_eV": {"adiabatic ionisation energy": 9.87, "adiabatic electron affinity": 3.81}}, {"species": "I", "name": "iodine atom", "spins": {"I": "doublet", "I⁺": "triplet", "I⁻": "singlet"}, "in_ωB97M-V_eV": {"adiabatic ionisation energy": 10.32, "adiabatic electron affinity": 2.92}}], "thresholds": [{"bond dissociation energy at 0 K": "CrO2I2 → CrO2I + I", "eV": {"ωB97M-V": 1.47, "PBE0-D3(BJ)": 1.8, "r²SCAN-D4": 2.21, "B2GP-PLYP-D3(BJ)": 5.37, "CCSD(T)": 2.28}, "agreement": "They agree on its sign, and span 3.90 eV (265% of ωB97M-V's).", "of_which_eV": {"zero-point": -0.06, "spin–orbit": -0.26}}, {"dissociative ionisation": "e⁻ + CrO2I2 → CrO2I⁺ + I + 2 e⁻", "eV": {"ωB97M-V": 11.35, "PBE0-D3(BJ)": 11.69, "r²SCAN-D4": 11.81, "B2GP-PLYP-D3(BJ)": 12.99, "CCSD(T)": 12.19}, "agreement": "They agree on its sign, and span 1.64 eV (14% of ωB97M-V's).", "of_which_eV": {"zero-point": -0.05, "spin–orbit": -0.51}, "dissociation_energy_of_CrO2I2⁺_into_these_in_ωB97M-V_eV": 1.95}, {"dissociative ionisation": "e⁻ + CrO2I2 → CrO2I + I⁺ + 2 e⁻", "eV": {"ωB97M-V": 11.8, "PBE0-D3(BJ)": 12.16, "r²SCAN-D4": 12.59, "B2GP-PLYP-D3(BJ)": 15.63, "CCSD(T)": 12.53}, "agreement": "They agree on its sign, and span 3.83 eV (32% of ωB97M-V's).", "of_which_eV": {"zero-point": -0.06, "spin–orbit": -0.47}, "dissociation_energy_of_CrO2I2⁺_into_these_in_ωB97M-V_eV": 2.4}, {"dissociative attachment": "e⁻ + CrO2I2 → CrO2I⁻ + I", "eV": {"ωB97M-V": -2.34, "PBE0-D3(BJ)": -1.86, "r²SCAN-D4": -1.05, "B2GP-PLYP-D3(BJ)": 0.25, "CCSD(T)": -1.34}, "agreement": "They disagree on its sign, and span 2.59 eV (111% of ωB97M-V's).", "of_which_eV": {"zero-point": -0.07, "spin–orbit": -0.24}, "dissociation_energy_of_CrO2I2⁻_into_these_in_ωB97M-V_eV": 1.96}, {"dissociative attachment": "e⁻ + CrO2I2 → CrO2I + I⁻", "eV": {"ωB97M-V": -1.45, "PBE0-D3(BJ)": -1.17, "r²SCAN-D4": -0.8, "B2GP-PLYP-D3(BJ)": 2.45, "CCSD(T)": -0.66}, "agreement": "They disagree on its sign, and span 3.90 eV (269% of ωB97M-V's).", "of_which_eV": {"zero-point": -0.06, "spin–orbit": 0.05}, "dissociation_energy_of_CrO2I2⁻_into_these_in_ωB97M-V_eV": 2.85}, {"ion pair": "e⁻ + CrO2I2 → CrO2I⁻ + I⁺ + e⁻", "eV": {"ωB97M-V": 7.99, "PBE0-D3(BJ)": 8.5, "r²SCAN-D4": 9.34, "B2GP-PLYP-D3(BJ)": 10.51, "CCSD(T)": 8.92}, "agreement": "They agree on its sign, and span 2.52 eV (32% of ωB97M-V's).", "of_which_eV": {"zero-point": -0.07, "spin–orbit": -0.45}}]}], "notes": ["In ωB97M-V the lowest dissociative ionisation here is e⁻ + CrO2I2 → CrO2I⁺ + I + 2 e⁻, at 11.35 eV. It's the lowest in the other methods too.", "In ωB97M-V the lowest dissociative attachment here is e⁻ + CrO2I2 → CrO2I⁻ + I, at -2.34 eV. It's the lowest in the other methods too."]}, "structures": [{"species": "CrO2I2", "spin": "singlet", "in_ωB97X-D3(BJ)": {"parts": [{"part": "Cr", "count": 1, "Hirshfeld_charge_e": 0.57}, {"part": "O", "count": 2, "distances_Å": {"Cr–O": 1.532}, "Hirshfeld_charge_e": -0.24}, {"part": "I", "count": 2, "distances_Å": {"Cr–I": 2.441}, "Hirshfeld_charge_e": -0.04}], "angles_degrees": {"I–Cr–I": [111], "I–Cr–O": [109], "O–Cr–O": [110]}, "zero_point_energy_eV": 0.25, "harmonic_wavenumbers_cm⁻¹": "69 176 204 210 240 377 448 1146 1160", "atoms_Å": "Cr 0.000 0.000 0.000; O -0.010 -1.359 -0.707; O -1.430 0.433 0.340; I 0.992 1.657 -1.493; I 1.271 -0.205 2.074"}}, {"species": "CrO2I2⁺", "spin": "doublet", "⟨S²⟩_in_ωB97M-V": 0.78, "starts_relaxed": {"by the learned potential": 22, "by DFT": 9}, "in_ωB97X-D3(BJ)": {"parts": [{"part": "Cr", "count": 1, "Hirshfeld_charge_e": 0.67, "Hirshfeld_spin": 1.08}, {"part": "O", "count": 2, "distances_Å": {"Cr–O": 1.54}, "Hirshfeld_charge_e": -0.24, "Hirshfeld_spin": -0.05}, {"part": "I", "count": 2, "distances_Å": {"Cr–I": 2.657}, "Hirshfeld_charge_e": 0.41, "Hirshfeld_spin": 0.01}], "angles_degrees": {"I–Cr–I": [60], "I–Cr–O": [117], "O–Cr–O": [118]}, "zero_point_energy_eV": 0.222, "harmonic_wavenumbers_cm⁻¹": "76 90 118 178 204 247 411 1115 1138", "atoms_Å": "Cr 0.000 0.000 0.000; O 0.099 -1.358 -0.719; O -1.402 0.500 0.394; I 1.775 1.851 -0.697; I 1.992 0.635 1.641"}}, {"species": "CrO2I2⁻", "spin": "doublet", "⟨S²⟩_in_ωB97M-V": 0.78, "starts_relaxed": {"by the learned potential": 22, "by DFT": 9}, "in_ωB97X-D3(BJ)": {"parts": [{"part": "Cr", "count": 1, "Hirshfeld_charge_e": 0.46, "Hirshfeld_spin": 1.04}, {"part": "O", "count": 2, "distances_Å": {"Cr–O": 1.565}, "Hirshfeld_charge_e": -0.39, "Hirshfeld_spin": -0.05}, {"part": "I", "count": 2, "distances_Å": {"Cr–I": 2.558}, "Hirshfeld_charge_e": -0.34, "Hirshfeld_spin": 0.03}], "angles_degrees": {"I–Cr–I": [102], "I–Cr–O": [109], "O–Cr–O": [118]}, "zero_point_energy_eV": 0.224, "harmonic_wavenumbers_cm⁻¹": "62 157 161 163 205 321 402 1065 1078", "atoms_Å": "Cr 0.000 0.000 0.000; O 0.107 -1.387 -0.718; O -1.420 0.513 0.414; I 1.121 1.772 -1.465; I 1.496 -0.027 2.075"}}], "notes_on_the_results": {"doubts": ["ωB97M-V is 1.50 eV from CCSD(T) for e⁻ + CrO2I2 → CrOI2⁻ + O (and over 0.35 eV for the adiabatic electron affinity, the adiabatic ionisation energy, the vertical electron affinity, the anion's vertical detachment energy and 11 more thresholds), so the main value is unsure.", "CCSD(T) is unsure, since its triples move it by 2.37 eV for e⁻ + CrO2I2 → CrOI2⁻ + O (and over 0.6 eV for the adiabatic electron affinity, the vertical electron affinity, the adiabatic ionisation energy, the anion's vertical detachment energy and 11 more thresholds).", "The double hybrid lies 3.25 eV outside the other functionals' range for e⁻ + CrO2I2 → CrO2I + I⁻ (and over 0.6 eV for the adiabatic ionisation energy, the vertical ionisation energy, the vertical electron affinity, the adiabatic electron affinity, the anion's vertical detachment energy and 11 more thresholds). Either side may be wrong, as where one determinant describes a species badly.", "The spin–orbit shift, which is only rough for a transition metal's ions, is 0.51 eV for e⁻ + CrO2I2 → CrO2I⁺ + I + 2 e⁻ (and over 0.3 eV for 2 more thresholds).", "In the reference determinant of CCSD(T), CrO2I2⁺ is a mixture of spins (⟨S²⟩ is 1.20, against 0.75 for a pure doublet), which makes CCSD(T) and B2GP-PLYP-D3(BJ) less sure.", "In the reference determinant of CCSD(T), CrO2I2⁻ is a mixture of spins (⟨S²⟩ is 0.93, against 0.75 for a pure doublet), which makes CCSD(T) and B2GP-PLYP-D3(BJ) less sure.", "In the reference determinant of CCSD(T), CrOI2 is a mixture of spins (⟨S²⟩ is 2.18, against 2.00 for a pure triplet), which makes CCSD(T) and B2GP-PLYP-D3(BJ) less sure.", "The methods disagree on the spin of CrOI2⁺: the quartet is lower in ωB97M-V, by up to 0.05 eV. The relaxed CrOI2⁺ is taken as the doublet in every method.", "In ωB97M-V, CrOI2⁺ is a mixture of spins (⟨S²⟩ is 1.61, against 0.75 for a pure doublet), and no energy is corrected for that.", "In the reference determinant of CCSD(T), CrO2I is a mixture of spins (⟨S²⟩ is 1.24, against 0.75 for a pure doublet), which makes CCSD(T) and B2GP-PLYP-D3(BJ) less sure.", "The methods disagree on the spin of CrO2I⁺: the triplet is lower in B2GP-PLYP-D3(BJ), by up to 0.04 eV. The relaxed CrO2I⁺ is taken as the singlet in every method.", "In ωB97M-V, CrO2I⁺ is a mixture of spins (⟨S²⟩ is 0.83, against 0.00 for a pure singlet), and no energy is corrected for that.", "In ωB97M-V, CrO2I2⁺ at the neutral's structure is a mixture of spins (⟨S²⟩ is 1.00, against 0.75 for a pure doublet), and no energy is corrected for that.", "In the reference determinant of B2GP-PLYP-D3(BJ), CrO2I2⁻ at the neutral's structure is a mixture of spins (⟨S²⟩ is 1.22, against 0.75 for a pure doublet), which makes B2GP-PLYP-D3(BJ) less sure.", "In r²SCAN-D4 the adiabatic ionisation energy is above the vertical one, by up to 0.30 eV in electronic energy, which a method's own lowest structures and states couldn't give. These are single points on ωB97X-D3(BJ)'s, so at least one of the two values is poor there.", "In B2GP-PLYP-D3(BJ) the vertical affinity is above the adiabatic one, by up to 0.31 eV in electronic energy, which a method's own lowest structures and states couldn't give. These are single points on ωB97X-D3(BJ)'s, so at least one of the two values is poor there."]}, "run_times": ["ωB97X-D3(BJ) relaxations of a neutral species, with its vibrations, and its single points in four functionals and with spin–orbit coupling, and its ions at that structure, its Hartree–Fock orbitals and its dipole in small fields, in PySCF, 2 runs (4 to 5 atoms): 641 to 1,130 s each on 8 vCPUs (AMD EPYC, Intel Xeon).", "CCSD(T) in a quadruple-zeta basis, in PySCF, 19 runs (4 to 5 atoms): 248 to 2,772 s each on 16 vCPUs (AMD EPYC, Intel Xeon).", "search over the ions' shapes, conformers and spins, with the learned potential OrbMol-v2, 3 runs (4 to 5 atoms): 20 to 26 s each on 4 vCPUs (AMD EPYC).", "ωB97X-D3(BJ) relaxations of a cation, with its vibrations, and its single points in four functionals and with spin–orbit coupling, in PySCF, 2 runs (4 to 5 atoms): 870 to 1,536 s each on 8 vCPUs (AMD EPYC).", "ωB97X-D3(BJ) relaxations of an anion, with its vibrations, and its single points in four functionals and with spin–orbit coupling, in PySCF, 2 runs (4 to 5 atoms): 867 to 1,198 s each on 8 vCPUs (AMD EPYC).", "search over shapes, conformers and spins, with the learned potential OrbMol-v2 (4 atoms): 18 s on 4 vCPUs (AMD EPYC).", "ωB97X-D3(BJ) relaxations of a cation, with its vibrations, and its single points in four functionals and with spin–orbit coupling, in PySCF, 4 runs (1 to 4 atoms): 7 to 1,288 s each on 4 vCPUs (AMD EPYC).", "ωB97X-D3(BJ) relaxations of a neutral species, with its vibrations, and its single points in four functionals and with spin–orbit coupling, and its ions at that structure, its Hartree–Fock orbitals and its dipole in small fields, in PySCF, 3 runs (1 to 4 atoms): 36 to 1,032 s each on 4 vCPUs (AMD EPYC).", "CCSD(T) in a quadruple-zeta basis, in PySCF, 6 runs (1 atoms): 5 to 45 s each on 4 vCPUs (AMD EPYC).", "ωB97X-D3(BJ) relaxations of an anion, with its vibrations, and its single points in four functionals and with spin–orbit coupling, in PySCF, 3 runs (1 to 4 atoms): 10 to 1,286 s each on 4 vCPUs (AMD EPYC)."]}